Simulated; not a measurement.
{"formula": "SrMnCl4", "space_group": "I4_1/amd", "property": "relaxed structure and formation energy", "method": {"name": "r²SCAN+U+rVV10 (U = 1.7 eV on Mn)", "program": "dft", "known_error": "On oxides and halides with a U in our tests, it missed measured formation enthalpies by 0.03 eV per atom and volumes by 2% on average. Its competing phases and elements may have used any of our builds. Put on one zero, their energies agreed within 0.13 meV per atom in nine of ten, but about one magnetic run in fifty ended in another state."}, "notes": ["A learned potential took the relaxation's first steps, and DFT finished it. No distortion of lower symmetry was looked for, except any that an order of spins or orbitals brings, so the crystal may be unstable against one.", "The hull is built from a list of measured and predicted phases of these elements, in the same method. Most of those were relaxed by a learned potential and then loosely by DFT, which in a few left the potential's cell as it was.", "The energies of the metals with a U, and of O₂, F₂ and Cl₂, each have a shift that is fitted to measured formation enthalpies.", "In our tests on five chlorides and bromides, the gap in r²SCAN with a U was up to 1.5 eV too narrow.", "r²SCAN+U+rVV10 can choose the wrong magnetic order, or give one to a crystal that really has none."], "structure": {"origin_choice": 2, "cell": {"a": 9.218, "c": 8.382}, "sites": [["Sr", "4a", 0, 0.75, 0.125], ["Mn", "4b", 0, 0.25, 0.375], ["Cl", "16h", 0, 0.0622, 0.1845]], "relaxed_in": "r²SCAN+U+rVV10 (U = 1.7 eV on Mn)", "before_relaxation": {"source": "a calculated one from the Alexandria database", "space_group": "I4_1/amd", "origin_choice": 2, "cell": {"a": 9.376, "c": 8.379}, "sites": [["Sr", "4a", 0, 0.75, 0.125], ["Mn", "4b", 0, 0.25, 0.375], ["Cl", "16h", 0, 0.0645, 0.186]]}}, "values": {"formation_energy_eV_per_atom": -2.169, "energy_above_hull_meV_per_atom": 77, "band_gap_eV": 4.88, "gap_is_direct": true, "least_direct_gap_eV": 4.88, "density_g_per_cm3": 2.65, "volume_Å3_per_atom": 29.68, "magnetic_order": "antiferromagnetic", "kind_of_order_is_decided_in_this_method": true, "net_moment_μB_per_formula_unit": 0.0, "dimensions_of_bonding": 3, "is_polar": false, "nearest_neighbours_Å": {"Mn–Cl": 2.35, "Sr–Cl": 2.92}, "neighbours": {"Sr": "8 Cl (4 at 2.92 and 4 at 3.12 Å)", "Mn": "4 Cl at 2.35 Å [MnCl₄ tetrahedron, angles 95 to 117°]", "Cl": "1 Mn at 2.35 Å and 2 Sr at 2.92 and 3.12 Å"}, "lowest_mixture_of_other_formulas": [{"formula": "MnCl2", "space_group": "R-3m", "share_of_atoms": 0.5, "formation_energy_eV_per_atom": -1.635, "structure_is_from": "the Materials Project"}, {"formula": "SrCl2", "space_group": "Pnma", "share_of_atoms": 0.5, "formation_energy_eV_per_atom": -2.857, "structure_is_by_analogy": true}], "energy_above_that_mixture_meV_per_atom": 77}, "notes_on_the_results": {"notes": ["Through its 8 Cl, Sr shares edges with 4 Sr and 2 Mn, and corners with 4 Mn. Through its 4 Cl, Mn shares edges with 2 Sr, and corners with 4 Sr.", "The formation energy is relative to fcc Sr (ferromagnetic in r²SCAN+rVV10, unlike the real metal; the moments lower that metal by about 8 meV per Sr atom), Mn's fitted energy and Cl₂'s fitted energy.", "Another structure of this formula, one from Alexandria in space group I4_1/a, lies 54 meV per atom below the crystal. That structure has a formation energy of −2.224 eV per atom and 25.9 Å³ per atom, and is listed with 12 atoms in its primitive cell. On its own mesh of k-points, that structure's gap is 5.1 eV in r²SCAN+U+rVV10 (a full calculation may find another magnetic order, and a gap that differs by about 1 eV).", "The SrCl₂ in the mixture lies 9 meV per atom below a measured form, which is in space group Fm-3m (COD 1541509).", "Occupations of the d shells' natural orbitals, out of 1 for each spin, with U = 1.7 eV on Mn: Mn, majority 1.00 × 3, 0.99 × 2 and minority 0.08 × 2, 0.05, 0.04, 0.03.", "The band gap is direct, at Γ."]}, "run_times": {"relaxation_and_ground_state": ["The learned potential PET-OMat, first guess at the structure, which DFT may not use (12 atoms): 10 s on 4 vCPUs (AMD EPYC).", "r²SCAN+U+rVV10 single point, 4 runs (12 atoms, spin-polarised): from 11 s to 17 s (both of those: 3×3×3 k-mesh, light settings) on 4 vCPUs (Intel Xeon), summing to 55 s.", "r²SCAN+U+rVV10 single point, 5 runs (spin-polarised): from 6 s (12 atoms, 5×5×5 k-mesh) to 11 s (24 atoms, 16 k-points, light settings) on 16 vCPUs, summing to 47 s.", "r²SCAN+U+rVV10 relaxation (12 atoms, 3×3×3 k-mesh, spin-polarised, 5 steps): 9 s on 16 vCPUs (Intel Xeon).", "r²SCAN+U+rVV10 single point with band energies, 2 runs (12 atoms, 5×5×5 k-mesh, spin-polarised): 14 s (bands at 14 k-points) and 21 s (bands at 36 k-points) on 16 vCPUs (Intel Xeon).", "Together these used 29 vCPU-minutes."]}}